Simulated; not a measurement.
{"fragment": "SiCl3", "formula": "SiCl3", "face": "Mo₃Si(110)", "about": "Part of a network of reactions for the thermal atomic layer deposition of Mo3Si on itself. The slab was cut from the crystal at rev-vdW-DF2's lattice (a = 4.891 Å), and is 6.7 Å thick, with its lowest 44% of atoms held and Si outermost. In rev-vdW-DF2 it had the lowest surface energy of 15 endings of 5 low-index faces that aren't polar, each in its smallest cell, at chemical potentials midway between those of the film's equilibria with its two neighbouring solids. In rev-vdW-DF2's tests of this slab with Cl, CO and an adatom, a finer k-mesh than the energies' moved an energy of adsorption by up to 0.008 eV (0.5%), a wider cell (where the site was the same) by 0.005 eV (0.3%), and more held layers by 0.05 eV (3.1%), where the percentages are of those energies' mean size.", "method": "Plane-wave PAW DFT. rev-vdW-DF2 made the structures and vibrations, from starts that learned potentials proposed, and r²SCAN+rVV10, optB88-vdW and RPBE are single points on those structures. optB88-vdW is close kin to rev-vdW-DF2, so their agreement shows little, and RPBE has no dispersion, so it binds large fragments too weakly. A star marks what is adsorbed. Each fragment is alone in its cell on a clean face, where a film that grows is crowded and rough. Energies are electronic, with no zero-point energy unless they say so. The slab is Mo48Si24, with its lowest 32 atoms held, in a cell of 1.35 nm² by 22.5 Å, with a dipole correction. Its k-mesh is 2×2 shifted for structures and 3×3 shifted for energies, which are extrapolated from a Gaussian smearing of 0.2 eV. Each energy had a search for lower electronic states. rev-vdW-DF2's also tested for a magnet, and the other methods have spin only where it found one. Free molecules and solids were relaxed in rev-vdW-DF2 too, in cells and meshes of their own, and each method has one cutoff for them and the slab. Atoms count as bonded within 1.22 times the sum of their covalent radii plus 0.1 Å, and hollows of different stacking aren't told apart. Wavenumbers are with the slab held still, so by the reduced mass the stretch of a bond to one of its atoms is too low, by up to about half where that atom is much the lighter.", "search": "The learned potential PET-MAD relaxed 112 starts, which were made by docking it at random sites. It then tried 64 changes to the lowest. Another learned potential relaxed 144 more starts. DFT relaxed 4 of the proposed structures.", "known_errors": ["Against 9 binding energies of H, O and small molecules on Ru, Rh and Ir, derived from measurements, the mean absolute error was 0.33 eV (29% of the mean size) in rev-vdW-DF2, 0.49 (43%) in r²SCAN+rVV10, 0.33 (29%) in optB88-vdW and 0.29 (25%) in RPBE. In rev-vdW-DF2, all of them were too strong. RPBE's error is mostly that of NH₃ and two alkanes, which it binds too weakly or not at all. In rev-vdW-DF2, 7 differences between them of over 0.2 eV (0.61 on average) were 25% off, and 100% had the right sign. So rev-vdW-DF2 missed our pass mark (0.2 eV and 25%, with differences under 50% off and 85% right in sign). Trends between faces are barely tested. No measured case had a halogen, a precursor or a large ligand, or was on Mo or a compound.", "A random 75 early fragments were searched again, about three times as hard and from another seed. In rev-vdW-DF2 that found a state over 0.1 eV lower (3% of a mean formation energy) in 6 of them, by at most 0.8 eV. The larger ones among them had had about 50 to 65 starts on PET-MAD, where later ones have 112."], "first_starts_that_became_something_else_on_PET-MAD": {"SiCl2* + Cl*": 10}, "formation_energy_eV": {"reaction": "3 HCl(g) + SiH4(g) → SiCl3* + 3.5 H2(g)", "rev-vdW-DF2": -3.73, "r²SCAN+rVV10": -3.75, "optB88-vdW": -3.83, "RPBE": -2.56, "range": "1.27 eV, 37% of their mean size (0.10 eV without RPBE)", "signs": "agree"}, "in_rev-vdW-DF2": {"bonded": "Si to 1 Mo; Cl to 1 Mo", "bonds_to_the_slab_Å": {"Si2–Mo(s)": [2.5], "Cl4–Mo(s)": [2.63]}, "own_bonds_Å": {"Cl1–Si2": 2.1, "Si2–Cl3": 2.1, "Si2–Cl4": 2.27}, "bader_charge_e": -0.47, "bader_charges_e": {"Cl1": -0.73, "Si2": 1.66, "Cl3": -0.73, "Cl4": -0.67}, "work_function_eV": {"clean": 4.7, "with_it": 5.24}, "d_band_centre_of_the_bonded_atoms_when_clean_eV": -0.28, "largest_move_of_a_slab_atom_Å": 0.14, "wavenumbers_cm-1": "28 54 61 104 115 163 174 181 243 326 480 482", "poses_and_their_eV_above_it_on_the_structures_mesh": [["Si to 1 Mo; Cl to 1 Mo", 0.0], ["Cl to 1 Mo (×2); Si to 1 Mo and 1 Si", 0.11], ["Cl to 1 Si; Si to 1 Mo", 0.28]], "structure_Å": "Cl1 0.00 0.00 3.21; Si2 1.45 0.86 1.97; Cl3 3.16 0.89 3.19; Cl4 0.86 3.04 2.15; Mo(s) 1.54 0.26 -0.45; Mo(s) 0.72 3.27 -0.47"}, "run_times": ["a search for a fragment's poses with the learned potential PET-MAD (76 atoms): 343 s on 16 vCPUs (AMD EPYC).", "relaxations with a learned potential, and not DFT (76 atoms): 23 s on one shared H100.", "rev-vdW-DF2 relaxation of a slab, 5 runs (72 to 76 atoms): 31 to 165 s each on 16 vCPUs (AMD EPYC).", "rev-vdW-DF2 single point on a slab, with a search for lower electronic states, 3 runs (72 to 76 atoms): 19 to 259 s each on 16 vCPUs (AMD EPYC).", "r²SCAN+rVV10 single point on a slab, with a search for lower electronic states, 2 runs (72 to 76 atoms): 95 to 179 s each on 16 vCPUs (AMD EPYC).", "optB88-vdW single point on a slab, with a search for lower electronic states, 2 runs (72 to 76 atoms): 30 to 65 s each on 16 vCPUs (AMD EPYC).", "RPBE single point on a slab, with a search for lower electronic states, 2 runs (72 to 76 atoms): 39 to 49 s each on 16 vCPUs (AMD EPYC).", "rev-vdW-DF2 force constants of an adsorbate by finite differences in the DFT code (76 atoms): 336 s on 16 vCPUs (AMD EPYC)."]}